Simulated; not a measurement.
{"formula": "ZnSe", "space_group": "F-43m", "property": "point defect", "of": {"defect": "In on Zn's site"}, "method": {"name": "r²SCAN supercell at one k-point, searched from several starting structures in PBEsol, corrected for its size, and set against HSE06's band edges, with the energies of the states that are stable or nearly so from a larger supercell of 128 atoms", "program": "VASP 6.6.1, with our DFT code for the band edges and the permittivity, and pydefect 0.10.1 for the correction", "known_error": "Twenty donors' levels were 0.15 eV from measured ones on average, but the seven deeper than 0.1 eV were 0.4 off and the worst 1.4; formation energies were 0.5 eV off for Schottky and Frenkel pairs, nearly all in halides, and a like calculation of neutral oxygen vacancies was 0.8 eV off; those tests had no larger supercell."}, "notes": ["Charges from +1 to −1 were calculated, in a supercell of 54 atoms whose images lie 12.0 Å apart. There, at one mean-value k-point, away from Γ, VASP relaxed ten defect structures with PBEsol, and then, with r²SCAN, the best at each charge that the defect held. A relaxation stops, often at its first step in the second functional, once it is predicted to gain under 4 meV more in the first or 8 meV in the second, and that gain is counted. One that runs out of steps may have up to 50 meV left. The size correction (after Kumagai and Oba) uses a static permittivity of 9.5.", "The remaining notes are on the crystal's structure and ground state.", "The gap in r²SCAN is typically 20 to 30% too narrow, by our tests."], "caution": "Some of these results are doubtful; see the notes after them.", "structure": {"cell": {"a": 5.666}, "sites": [["Zn", "4a", 0, 0, 0], ["Se", "4c", 0.25, 0.25, 0.25]], "relaxed_in": "r²SCAN", "starting_structure": "a measured one from the Crystallography Open Database"}, "values": {"host_band_gap_eV": 2.42, "stable_charges": [1, 0], "transition_levels": [{"charges": "+1/0", "above_valence_band_eV": 2.4, "below_conduction_band_eV": 0.02, "kind": "shallow donor"}], "formation_energy_with_fermi_level_at_valence_band_top_eV": {"+1": -1.11, "0": 1.29, "-1": 4.16}, "formation_energy_with_fermi_level_in_mid_gap_eV": 0.1, "growth_for_these_energies": {"favours_the_defect": "most", "chemical_potentials_from_elements_at_0_K_eV": {"In": 0.0, "Zn": -0.34}, "in_equilibrium_with": ["solid InSe from the Materials Project"]}}, "measured": ["Measured on ZnSe (F-43m): defect level below the conduction band 28.9 meV (for In, donor).", "Measured on ZnSe (F-43m): defect level below the conduction band 29 meV, or 0.029 eV (for In, donor, cation site).", "Measured on ZnSe (F-43m): defect level below the conduction band 0.029 eV (for In, donor, optical).", "Measured on ZnSe (F-43m): defect level below the conduction band 28.9 meV, or 0.0289 eV (for In, donor).", "Measured on ZnSe (F-43m): defect level below the conduction band 28.2 meV (for In, donor, Zn site)."], "ground_state": {"method": "r²SCAN", "program": "our DFT code", "energy_above_hull_meV_per_atom": 0, "magnetic_order": "none"}, "notes_on_the_results": {"notes": ["Aligned by the mean electrostatic potential, HSE06's valence-band top lies 0.33 eV below r²SCAN's, and its conduction-band bottom 0.22 eV above r²SCAN's, whose gap is 1.86 eV with the supercell's settings. Unless it is said below, a deep level stays put while those edges move, so its depth changes by that edge's shift.", "With r²SCAN, VASP also relaxed the states that are stable or nearly so in a larger supercell, of 128 atoms whose images lie 16.0 Å apart, and corrected them likewise. That changed their energies by −0.01 eV at +1 and −0.10 eV at 0. The results include those changes, while the structures and any other state's energy are the first cell's. Counting from the valence-band top, the first cell alone gave (+1/0) shallow, about 0.021 eV from the conduction-band bottom by a hydrogen-like model.", "The level (+1/0) is shallow: no deeper state of its electron was found by a search that began in PBEsol, and a hydrogen-like model with a calculated band mass of 0.14 free-electron masses binds it by roughly 0.021 eV. No negative state was found to be stable in the gap (though the crossing (+1/−1) lies only 0.22 eV inside the conduction band).", "At a charge of +1, it has 4 Se at 2.56 Å, where Zn had 4 Se at 2.45 Å.", "At a charge of −1 it or the atoms near it can rearrange, but the best such structure that was found misses being stable by 0.46 eV where it comes nearest: it has 3 Se at 2.74 Å and 3 Zn at 3.03 Å, where Zn had 4 Se at 2.45 Å (of which 1 Se is now 3.50 Å away), and lies 1.4 Å off the site.", "With the Fermi level less than 1.11 eV above the valence-band top its energy is below zero, so it would form until it had pushed the Fermi level back.", "Only the nearest neighbours are listed, so longer bonds may be left out. HSE06 often makes so wide a gap too narrow, by a few tenths of an eV or, in the widest, by over 2 eV, so levels may lie further from one edge or both than is given, and one just inside the true gap may be missed. The edges' error also passes into the formation energies of charged states, and of those with a shallow or localised carrier."]}, "run_times": {"this_property": ["Our DFT code, r²SCAN single point (2 atoms, 6×6×6 k-mesh): 4 s on 4 vCPUs (Intel Xeon).", "Our DFT code, HSE06 single point (2 atoms, 6×6×6 k-mesh): 4 s on 16 vCPUs (Intel Xeon).", "Our DFT code, r²SCAN single point with band energies (2 atoms, 7×7×7 k-mesh, bands at 4 k-points): 4 s on 4 vCPUs (Intel Xeon).", "Our DFT code, r²SCAN DFPT Γ-point phonons, permittivity and Born charges with their ground state (2 atoms, 7×7×7 k-mesh, 10×10×10 k-mesh for the density and further k-points of its own for the field's response): 21 s on 4 vCPUs (Intel Xeon).", "pydefect, finite-size charge corrections, 14 runs: 2 to 3 s each on 4 vCPUs, summing to 30 s.", "Its runs, timed or not, include those on the perfect crystal, and any on an element, but not those behind its hull of competing phases."]}}